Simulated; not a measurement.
{"property": "binding of a point defect to a dislocation", "host": "GaP", "host_structure": "zinc-blende", "dislocation": "Lomer edge dislocation", "burgers_vector": "1/2⟨110⟩, 3.86 Å long", "line": "⟨110⟩", "glide_plane": "{001}", "core": "Ga core", "form": "5/7 ring (rings as seen along the line)", "defect": "Te in place of P", "series": ["Substitutes for P, and its vacancy, at the Lomer edge dislocation (Ga core) in GaP, by defect", "Te in place of P at the dislocations of GaP, by dislocation"], "definition": "The defect's energy in the perfect crystal less that at its best place found at the core, each over the same cell without it, so that a positive value means attraction. The defect is defined by the atoms added and removed, and may take any shape. The main value has the Fermi level at the middle of each method's own gap, and on each side the charge that HSE06 makes stable there, among those found. The cores' own bands keep their filling.", "cell": "A periodic cell of 560 atoms, 15.4 Å long along the line, has two straight dislocations of opposite sign. Each lies 19 Å from the nearest other, and the cell was strained to cancel its mean stress, except along the line. The two cores are chemically unlike, and can carry opposite charges, which shifts each one's electrostatic potential. One dislocation takes the defect.", "method": "Plane-wave PAW DFT in our DFT code, at 0 K, with no vibrations or spin–orbit coupling. Every run has a cutoff of 330 eV (the middle of its fade, and below the program's default for many elements) and Gaussian smearing of 0.01 eV. r²SCAN relaxed the structures, at its own lattice. The values in HSE06 and a dielectric-dependent r²SCAN hybrid (10.7% exact exchange, which is 1/ε∞ in r²SCAN) are single points on those. Each supercell's energy follows our DFT code's search for lower electronic states, magnetic ones included. The reference is a perfect supercell of 576 atoms with the same length along the line. Forces are under 0.02 eV/Å, at the k-point (¼, ¼, ¼). Charged cells have Kumagai and Oba's correction, with r²SCAN's static permittivity (a mean of 11.4), and the two cells are aligned by the potential at the atoms farthest from the cores. A charge counts only where our own test finds its carriers bound to the defect, and not spread through the cell or along a core. A carrier that only a hybrid's own relaxation would trap is missed.", "search": "At the core the learned potential PET-MAD made 54 relaxations, from unlike sites and from random leaps. At each charge of the main search another learned potential relaxed 31 starts. DFT relaxed 8 structures: the lowest of those and some sites picked for their strain or bonding, and at other charges its own lowest and some with a bond opened. The perfect crystal was searched likewise, with 5 in DFT.", "known_errors": "This kind of calculation missed its small check against measurements. In Si, r²SCAN binds neutral O 44% and neutral B 90% more strongly than measured, and neutral Au 53% more weakly, though measurements average over sites. A weaker check of sites, mostly against images of nitride alloys, passed with 9 of 10: in eight cases in GaN, AlN and diamond (four from one experiment) r²SCAN puts the solute on the observed side of the core, as its size alone would, and in GaN it picks the dislocation that gathers more Al, but not the one that gathers more Mg. Binding energies in other hosts, and the charge levels, are unchecked. In 15 repeats, a cell with 1.8 times the atoms changed r²SCAN's binding by 0.025 eV (3%) on average, and by up to 0.08 eV (20%) for a charged dopant in GaAs. In 5, a longer line changed it by 0.016 eV (1%) on average. In 29 random cases, two searches from different seeds, one twice as wide and neither with exchanges of atoms, gave main values within 0.05 eV in 25. For a vacancy and an interstitial in SiC they differed by 0.6 and 0.7 eV (19 and 66%). In 6 cases the energy at some charge differed by over 0.1 eV, so the other charges and the levels are less sure. On 67 bindings in 14 semiconductors, r²SCAN in VASP differed by 0.024 eV (2%) on average, and at most by 0.18 eV (43%), for Cu in InP. That leaves out five in which VASP ended in another spin state, and those in which it gave no value. In 58 tests of r²SCAN, PBEsol and RPBE on small cells, these settings gave forces within 0.5% of those at 600 eV with the default cores.", "doubts": ["A charged defect's binding here includes the electrostatic potential of a charged line, which depends on the distance to the other core, and in a real crystal on its screening.", "Some of these results are doubtful; see the notes after them."], "charge": {"at_the_core": 1, "in_the_perfect_crystal": 1}, "binding_energy_eV": {"r²SCAN": 1.3, "HSE06": 1.27, "dielectric-dependent r²SCAN hybrid": 1.34}, "agreement": "All find attraction. They span 0.07 eV, or 5% of their mean size.", "by_charge": {"+2": {"r²SCAN at the core": "leaves holes in a band", "r²SCAN in the perfect crystal": "not calculated"}, "+1": {"r²SCAN at the core": "4 Ga at 2.72–2.96 Å, 0.0 μB", "r²SCAN in the perfect crystal": "4 Ga at 2.64–2.65 Å, 0.0 μB", "binding_eV": {"r²SCAN": 1.3, "HSE06": 1.27}}, "0": {"r²SCAN at the core": "leaves electrons in a band", "r²SCAN in the perfect crystal": "leaves electrons in a band"}, "−1": {"r²SCAN at the core": "leaves electrons in a band", "r²SCAN in the perfect crystal": "3 Ga at 2.61 Å, 0.0 μB, and metastable, as freeing carriers to a band gains 0.31 eV"}}, "charge_levels": {"about": "Transitions between the charges that count, in eV above the perfect crystal's valence edge, so with no shallow, hydrogen-like ones. HSE06 has only the charges that r²SCAN makes stable, or nearly so, in or near its gap, at the core or in the crystal. The core's are given only within the window in which the clean core stays neutral, as judged by the clean array's bands and by opening a bond to trap two carriers.", "r²SCAN": {"crystal's_gap": 1.85, "in_the_perfect_crystal": "none found", "window": [0.34, 1.14], "at_the_core": "none found", "binding_eV_with_the_Fermi_level_at_the_window's_ends": [1.3, 1.3]}, "HSE06": {"crystal's_gap": 2.23, "in_the_perfect_crystal": "none found", "window": [0.5, 1.59], "at_the_core": "none found", "binding_eV_with_the_Fermi_level_at_the_window's_ends": [1.27, 1.27]}}, "by_place": {"about": "r²SCAN's binding at each unlike place that it relaxed, with the charge +1 there and in the perfect crystal. ", "columns": ["x from the core's middle (Å)", "y", "the clean site's volume (% over the crystal's)", "nearest atoms", "binding (eV)"], "rows": [[0.0, 2.3, 24.3, "4 Ga at 2.72–2.96 Å", 1.3], [2.8, 0.0, 2.2, "4 Ga at 2.59–2.80 Å", 0.58], [-4.2, 2.8, 4.7, "4 Ga at 2.66–2.79 Å", 0.55], [9.5, -8.1, -0.1, "4 Ga at 2.62–2.66 Å", 0.01, "between the dislocations"], [0.0, -5.7, -7.2, "4 Ga at 2.56–2.59 Å", -0.07]]}, "structures_in_r²SCAN": {"about": "Of the main states. Atoms are given in Å from the guest, with z along the line, and at the core y normal to {001}. The crystal's nearest neighbours are 2.36 Å apart. A Löwdin charge depends on its basis, and suits only a comparison of the two places.", "clean_core": {"period_ang": 3.86, "in_7.71_ang_of_line": {"rings_of_3_4_5_or_7_atoms": {"5": 4, "7": 4}, "atoms_without_their_four_usual_neighbours": {"Ga bonded to 1 Ga and 3 P": 4}}, "shortest_and_longest_bonds_ang": {"Ga–P": [2.27, 2.62], "Ga–Ga": [2.42, 2.42]}, "least_and_greatest_bond_angle_deg": [99, 133]}, "at_the_core": {"ang_from_the_core's_middle": 2.3, "side": "away from the extra half-plane (stretched)", "clean_site's_Voronoi_volume_percent_over_the_crystal's": 24.3, "clean_site's_neighbours": {"Ga": 4}, "electron's_potential_energy_at_the_clean_site_over_the_far_atoms'_eV": -0.1, "nearest_atoms": "4 Ga at 2.72–2.96 Å", "ang_off_its_site": 0.1, "host_atoms_that_moved_over_0.3_bonds": 0, "Lowdin_charge_e": 0.18, "moment_added_to_the_cell_muB": 0.0, "charge_correction_eV": 0.06, "atoms": ["Te 0.00 0.00 0.00", "Ga 0.00 1.71 -2.11", "Ga 0.00 1.71 2.11", "Ga 2.70 -1.20 0.00", "Ga -2.71 -1.20 0.00", "P 0.00 0.11 3.89", "P 0.00 0.11 -3.89", "P -1.98 3.12 -1.94", "P 1.99 3.12 1.94", "P -1.99 3.12 1.94", "P 1.99 3.12 -1.94", "P 2.85 -2.42 1.97", "P 2.85 -2.42 -1.97", "P -2.85 -2.42 1.97", "P -2.85 -2.42 -1.98"]}, "in_the_perfect_crystal": {"nearest_atoms": "4 Ga at 2.64–2.65 Å", "ang_off_its_site": 0.0, "host_atoms_that_moved_over_0.3_bonds": 0, "Lowdin_charge_e": 0.32, "moment_added_to_the_cell_muB": 0.0, "charge_correction_eV": 0.07, "atoms": ["Te 0.00 0.00 0.00", "Ga -1.25 0.88 2.15", "Ga -1.25 0.88 -2.15", "Ga 2.49 0.88 0.00", "Ga 0.00 -2.65 0.00", "P 0.01 -0.01 3.90", "P 0.01 -0.01 -3.90", "P 3.39 -0.01 1.96", "P 3.39 0.00 -1.96", "P 1.13 -3.19 1.96", "P 1.13 -3.19 -1.96", "P 2.25 3.20 0.00", "P -2.27 -3.19 0.00", "P -3.39 0.00 -1.95", "P -3.40 0.00 1.95", "P -1.13 3.20 1.95", "P -1.13 3.20 -1.95"]}}, "notes_on_the_results": {"doubts": ["So whatever happens over about 5 Å from a core may owe more to the cell than to a lone dislocation."]}, "run_times": ["r²SCAN relaxation of the host alone in the dipole's cell, with a search for lower electronic states, in our DFT code (560 atoms): 37 s on one H200.", "a search of a defect's sites and shapes, with the learned potential PET-MAD, 2 runs (560 to 576 atoms): 137 to 277 s each on 16 vCPUs (AMD EPYC, Intel Xeon).", "r²SCAN relaxation of the defect in the dipole's cell, with a search for lower electronic states, in our DFT code, 8 runs (560 atoms): 45 to 83 s each on one H100.", "relaxations with a learned potential, and not DFT, 8 runs (560 to 576 atoms): 3 to 8 s each on one shared H100.", "HSE06 single point of the defect in the dipole's cell, with a search for lower electronic states, in our DFT code (560 atoms): 97 s on one H100.", "HSE06 single point of the host alone in the dipole's cell, with a search for lower electronic states, in our DFT code (560 atoms): 84 s on one H200.", "r²SCAN relaxation of carriers that the clean core traps, in the dipole's cell, with a search for lower electronic states, in our DFT code (560 atoms): 41 s on one H200.", "HSE06 single point of carriers that the clean core traps, in the dipole's cell, with a search for lower electronic states, in our DFT code (560 atoms): 81 s on one H100.", "r²SCAN relaxation of carriers that the clean core traps, in the dipole's cell, with a search for lower electronic states, in our DFT code (560 atoms): 63 s on one H100.", "dielectric-dependent r²SCAN hybrid single point of the defect in the dipole's cell, with a search for lower electronic states, in our DFT code (560 atoms): 120 s on one H100.", "dielectric-dependent r²SCAN hybrid single point of the host alone in the dipole's cell, with a search for lower electronic states, in our DFT code (560 atoms): 104 s on one H200.", "r²SCAN relaxation of the host alone in the perfect supercell, with a search for lower electronic states, in our DFT code (576 atoms): 35 s on one H200.", "r²SCAN relaxation of the defect in the perfect supercell, with a search for lower electronic states, in our DFT code, 5 runs (576 atoms): 46 to 121 s each on one H100.", "HSE06 single point of the defect in the perfect supercell, with a search for lower electronic states, in our DFT code, 2 runs (576 atoms): 105 to 114 s each on one H100.", "HSE06 single point of the host alone in the perfect supercell, with a search for lower electronic states, in our DFT code (576 atoms): 79 s on one H200.", "dielectric-dependent r²SCAN hybrid single point of the defect in the perfect supercell, with a search for lower electronic states, in our DFT code (576 atoms): 134 s on one H100.", "dielectric-dependent r²SCAN hybrid single point of the host alone in the perfect supercell, with a search for lower electronic states, in our DFT code (576 atoms): 112 s on one H200."]}